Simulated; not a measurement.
{"formula": "Sr2Cu3AgAs4", "space_group": "P-4m2", "property": "Bader charges", "method": {"name": "r²SCAN, with Bader's analysis of the density", "program": "our DFT code", "known_error": "In our tests on over 100 crystals, our DFT code's and VASP's mean charges of an element differed by 0.01 e in the median, and by about 0.3 e at most, in perchlorates, where our DFT code's match a calculation with all the electrons."}, "notes": ["Sites are numbered by element in the order of the structure's list, and are given only where an element's atoms differ by 0.05 e or more.", "A Bader charge is not an oxidation state: in a salt it's usually smaller, and in an alloy it also counts how the atoms share the space.", "Our own script averages the atoms' charges, and gives any maximum of the density on a bond between two like atoms of a non-metal or metalloid to those atoms.", "Electrons between the atoms, as in an electride, count as an atom's unless the density has a maximum there."], "structure": {"cell": {"a": 4.36, "c": 10.239}, "sites": [["Sr", "2g", 0, 0.5, 0.2518], ["Cu", "1a", 0, 0, 0], ["Cu", "2g", 0, 0.5, 0.6194], ["Ag", "1b", 0.5, 0.5, 0], ["As", "1c", 0.5, 0.5, 0.5], ["As", "1d", 0, 0, 0.5], ["As", "2g", 0, 0.5, 0.8567]], "relaxed_in": "r²SCAN", "starting_structure": "a calculated one from the Alexandria database"}, "values": {"mean_charges_e": {"Sr": 1.43, "Cu": 0.07, "Ag": -0.07, "As": -0.75}, "charges_of_unlike_sites_e": {"Cu1": 0.14, "Cu2": 0.04, "As1": -0.57, "As2": -0.57, "As3": -0.94}, "mean_basin_volumes_Å3": {"Sr": 18.2, "Cu": 14.7, "Ag": 19.4, "As": 23.7}}, "ground_state": {"method": "r²SCAN", "program": "our DFT code", "energy_above_hull_meV_per_atom": 16, "magnetic_order": "none"}, "run_times": {"this_property": ["Our DFT code, r²SCAN single point with Bader charges (10 atoms, 432 k-points): 51 s on 4 vCPUs (AMD EPYC)."]}}